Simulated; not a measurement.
{"formula": "La3Au2Zn4", "space_group": "C2/m", "property": "electric field gradients and quadrupole couplings", "method": {"name": "r²SCAN", "program": "dft", "known_error": "These runs use's own PAW data, which differ from the ground state's."}, "notes": ["The gradients are for atoms at rest. Vzz is the tensor's principal value of largest size. A coupling is the size of eQVzz/h, for the isotope's tabulated quadrupole moment Q (Stone, IAEA, INDC(NDS)-0833, 2021). A site's number counts its element's sites in the structure's order.", "Spin–orbit coupling is left out, which can move the gradients at and beside Au. In our tests it moved some heavy elements' by next to nothing, and Bi's in Bi₂Se₃ by over half."], "caution": "Some of these results are doubtful; see the notes after them.", "values": {"sites": {"La1": {"Vzz_1e21_V_per_m2": 5.7, "asymmetry": 0.17, "isotope": "139La", "quadrupole_coupling_size_MHz": 28.4, "highest_NQR_line_MHz": 6.06}, "La2": {"Vzz_1e21_V_per_m2": 2.89, "asymmetry": 0.22, "isotope": "139La", "quadrupole_coupling_size_MHz": 14.4, "highest_NQR_line_MHz": 3.07}, "Au": {"Vzz_1e21_V_per_m2": 42.2, "asymmetry": 0.05, "Vzz_axis": "at 90° to its shortest bond (to Zn)", "isotope": "197Au", "quadrupole_coupling_size_MHz": 558, "highest_NQR_line_MHz": 279}, "Zn1": {"Vzz_1e21_V_per_m2": 9.17, "asymmetry": 0.12, "isotope": "67Zn", "quadrupole_coupling_size_MHz": 27.0, "highest_NQR_line_MHz": 8.09}, "Zn2": {"Vzz_1e21_V_per_m2": 8.92, "asymmetry": 0.06, "isotope": "67Zn", "quadrupole_coupling_size_MHz": 26.3, "highest_NQR_line_MHz": 7.89}}}, "structure": {"cell": {"a": 10.989, "b": 4.595, "c": 8.845, "beta": 111.56}, "sites": [["La", "2a", 0, 0, 0], ["La", "4i", 0.3281, 0, 0.3373], ["Au", "4i", 0.3938, 0, 0.7268], ["Zn", "4i", 0.0429, 0, 0.3821], ["Zn", "4i", 0.2728, 0, 0.9444]], "relaxed_in": "r²SCAN", "starting_structure": "a calculated one from the Alexandria database"}, "ground_state": {"method": "r²SCAN", "program": "dft", "energy_above_hull_meV_per_atom": 13, "magnetic_order": "none"}, "notes_on_the_results": {"notes": ["By Löwdin's projections in the DFT code, Au's d orbitals hold 9.62 electrons, and dxy + dx²−y² − (dxz + dyz)/2 − dz² is −0.02, with z along the axis of Vzz. These counts move charge from anions to cations, so they compare only between sites with like neighbours, and to about 0.03 electron. A positive imbalance makes Vzz more positive, but uneven p orbitals, which aren't counted, often outweigh it.", "The gradient at Au is less sure than the known error says. Those of linear gold(I) were 11 to 38% too small, and those of square-planar gold(III) up to 1.9 mm/s off, most of all where the measured one is near zero.", "At La1, La2, Zn1 and Zn2, a coarser mesh of k-points may change the gradient by up to a quarter, or by 0.04 × 10²¹ V/m² where it is small."]}, "run_times": {"this_property": ["r²SCAN single point with electric field gradients (9 atoms, 1,920 k-points): 56 s on 16 vCPUs (Intel Xeon).", "r²SCAN single point with electric field gradients on a coarser k-mesh as a check (9 atoms, 980 k-points): 2.2 min on 4 vCPUs (Intel Xeon).", "r²SCAN single point (9 atoms, 480 k-points): 19 s on 16 vCPUs (AMD EPYC).", "Together these used 29 vCPU-minutes."]}}